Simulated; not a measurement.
{"material": "amorphous SiO₂/largely crystalline HfO₂ with an oxide layer of In, at 10.9×10¹⁴ cations/cm²", "family": "thinner and thicker dipole layers between amorphous silica and largely crystalline hafnia", "design": {"dopant": "In", "codopant": null, "share": 50, "cations": 12}, "added_cations_1e14_per_cm2": {"In": 10.88}, "method": "Learned potentials made this structure. NEP89 quenched the two films, and PET-MAD relaxed them, and then, with every mass set to 25 u, melted the middle of the stack at 5000 K, held it at 3200 K for 4.5 ps, cooled it to 1400 K in 9 ps and then to 100 K, and relaxed it. r²SCAN at 500 eV (PAW, Γ point, dipole correction) then relaxed it for up to 12 steps, towards 0.12 eV/Å. Atoms tagged 0 stayed where the potentials put them, and those tagged 2 moved as one body. The undoped stacks' and crystalline oxides' values were calculated beforehand in the DFT code, with the same PAW files. A threshold shift is the vacuum step of a blank, which is the same stack with a layer of HfO₂, less this stack's. The blank's layer has as many cations as this one. What HSE06 adds to the blank is taken from a blank with eight. No cell was tested for whether bonds still join the silica to the hafnia.", "check_against_measurements": "At this dose the method failed its check. With La, Al and Y, mean shifts from the blank were 0.37 V off, where predicting no shift gives 0.29, though the three came out in the measured order. From the stack with no layer, which wasn't the check's zero, they were 0.20 V off. The measured values were interpolated or scaled from other doses, and the other elements and quantities are unchecked at this one. No measured shift was compared for In.", "limits": "There is no silicon channel, gate metal or fixed charge, and the layer was put at the interface by hand. The potentials have no explicit long-range electrostatics. PET-MAD's energies favour large dipoles more than r²SCAN's do, so it probably exaggerates differences between layers. The slab's free faces can set its gap. The melt's height is fixed by an assumed volume for each oxide, which the added thickness mostly repeats.", "note": "This is one small glass. Its step scatters from glass to glass by 0.6 to 1.2 V, depending on the layer, so only the mean of many is a prediction. A state's shares are as the DFT code divides it among the atoms, and another division would give other shares.", "zero_of_the_shifts": "The blank only adds HfO₂ to HfO₂, which should shift nothing, yet its vacuum step lies 0.41 ± 0.05 V from that of the stack with no layer, for an unknown cause. So the zero of these shifts is unsure by about that much, and those from the blank were mostly more negative than the measured ones. This layer's mean shift is negative from the blank and positive from the stack with no layer, so the calculation doesn't show which way it moves a threshold.", "threshold_shift_of_all_cells_V": {"mean": -0.212, "standard_error": 0.07, "cells": 126, "mean_from_the_stack_with_no_layer": 0.197}, "r2SCAN": {"vacuum_step_hafnia_less_silica_eV": -2.265, "slab_gap_eV": 2.622, "highest_filled_state_shares": {"Si": 0.02, "O": 0.96, "Hf": 0.0, "In": 0.02}, "lowest_empty_state_shares": {"Si": 0.03, "O": 0.55, "Hf": 0.04, "In": 0.37}, "threshold_shift_V": 0.9, "largest_force_left_eV_per_angstrom": 0.074, "dopants": {"In": {"effective_coordination_number": 4.73, "oxygen_bond_angstrom": 2.134, "share_of_its_oxygens_on_Si": 0.42, "share_of_its_oxygens_on_Hf": 0.48}}, "Si_O_Si_bridges": 41, "oxygens_on_one_Si": 15, "O_O_bonds": 0}, "structure_from_the_learned_potentials": {"cell_angstrom": [10.5, 10.5, 30.0], "elements": "Si O O O O Si Si O O O Si O Si O O Si Si O Si Si O O O O O O O Si O O Si O O O O O O O Si O Si Si O O Si O Si O O O O Si O O O O Si O O O Si O O Si O O Si O O Si Si Si O O O O Hf O O Hf Hf O O O O O Hf O O O O O Hf O O O Hf O O O O O O Hf O O Hf Hf Hf O O O O O Hf O O Hf Hf Hf O O Hf O O Hf O O O O Hf Hf O O Hf O Hf O Hf Hf O Hf Hf O In In In O In In O O O O O O In In O O O In O O In O O O In In O In O O", "tags": "111110100100100011010101010011010011110010011010100100100001111001011011112111211211121112121122212211112122121221111112222221212122112222122222111111111111111111111111111111", "positions_angstrom": [[0.261, 4.315, 10.588], [5.24, 9.638, 12.993], [10.185, 7.588, 12.822], [8.413, 9.579, 12.438], [7.164, 8.396, 15.143], [1.683, 9.349, 5.735], [9.264, 6.679, 9.488], [3.358, 4.165, 8.331], [4.925, 0.256, 5.492], [8.649, 7.759, 10.565], [9.61, 0.079, 5.919], [5.833, 0.377, 7.959], [4.055, 2.133, 11.173], [0.012, 7.313, 8.611], [5.95, 8.423, 5.163], [5.747, 9.278, 8.229], [8.818, 2.361, 9.742], [1.804, 8.013, 10.792], [7.364, 8.308, 6.007], [4.498, 5.415, 15.408], [2.105, 6.207, 7.578], [10.261, 3.078, 9.66], [8.967, 1.576, 5.741], [7.866, 3.34, 10.575], [4.511, 8.769, 7.284], [5.47, 9.2, 9.847], [7.072, 8.589, 7.59], [4.584, 9.181, 5.69], [8.947, 0.956, 10.621], [9.798, 3.513, 17.245], [1.116, 0.447, 8.04], [3.12, 2.218, 12.553], [8.209, 4.13, 6.431], [3.106, 8.949, 5.012], [2.964, 9.192, 17.529], [0.609, 3.828, 12.05], [4.91, 3.498, 11.269], [5.217, 0.917, 11.246], [8.014, 2.541, 6.663], [8.266, 6.064, 8.332], [8.727, 7.923, 12.19], [0.682, 6.831, 7.207], [0.907, 7.991, 6.128], [0.47, 10.116, 11.836], [4.754, 9.714, 11.308], [1.533, 2.036, 8.025], [9.516, 0.305, 12.007], [8.243, 2.182, 8.235], [2.831, 6.156, 12.448], [2.145, 10.183, 7.047], [6.48, 2.259, 6.256], [1.679, 9.629, 10.859], [10.131, 0.107, 7.477], [10.202, 5.732, 6.551], [4.031, 4.194, 14.396], [7.892, 6.78, 5.838], [8.597, 5.654, 6.782], [3.987, 2.076, 7.065], [8.492, 9.428, 5.6], [1.56, 5.007, 9.929], [0.525, 8.206, 14.103], [3.655, 6.424, 9.761], [9.665, 5.503, 10.505], [5.31, 1.259, 6.696], [0.48, 10.253, 5.041], [3.328, 1.983, 9.748], [3.064, 2.584, 8.263], [1.237, 10.268, 9.466], [3.147, 10.171, 11.249], [2.675, 5.5, 8.898], [3.085, 7.058, 11.139], [7.342, 6.828, 14.632], [0.149, 2.743, 20.54], [5.251, 0.354, 15.593], [1.98, 9.309, 23.174], [1.514, 8.206, 20.295], [9.148, 1.637, 17.277], [9.054, 8.435, 20.395], [8.978, 9.309, 23.173], [6.06, 0.746, 17.332], [5.404, 6.413, 20.659], [3.73, 8.982, 24.987], [7.203, 2.504, 20.595], [3.805, 5.414, 21.485], [0.171, 0.229, 21.32], [1.976, 1.336, 22.973], [7.085, 9.062, 19.798], [0.304, 0.948, 16.492], [0.949, 3.76, 14.737], [5.479, 4.057, 23.173], [7.32, 0.07, 21.295], [8.98, 4.06, 23.176], [8.811, 6.4, 20.776], [0.838, 5.747, 17.556], [3.729, 1.29, 24.927], [0.228, 6.542, 24.938], [3.731, 10.421, 23.456], [1.845, 0.218, 19.299], [7.23, 6.54, 24.932], [1.98, 4.06, 23.171], [10.06, 9.266, 14.833], [7.16, 7.02, 19.573], [3.836, 2.544, 20.385], [5.418, 1.37, 20.878], [0.232, 3.731, 24.986], [5.408, 8.46, 20.68], [5.479, 7.836, 24.563], [0.228, 10.423, 23.457], [3.746, 3.71, 18.49], [7.228, 3.731, 24.988], [9.014, 4.92, 19.363], [0.228, 8.984, 24.986], [8.977, 1.337, 22.976], [8.559, 6.213, 15.495], [0.436, 4.202, 18.879], [4.269, 4.798, 16.886], [3.656, 0.162, 21.305], [9.011, 1.548, 20.916], [0.15, 9.422, 19.59], [8.978, 7.837, 24.564], [8.98, 6.588, 22.979], [3.731, 6.54, 24.935], [5.479, 2.585, 24.562], [5.477, 1.336, 22.976], [0.229, 1.29, 24.929], [1.977, 1.622, 20.686], [7.227, 8.982, 24.987], [5.353, 4.702, 19.354], [5.477, 6.584, 22.979], [4.311, 1.924, 17.615], [8.979, 2.585, 24.562], [1.978, 7.838, 24.567], [0.84, 6.966, 15.151], [3.691, 7.051, 19.567], [0.23, 5.175, 23.464], [5.48, 9.307, 23.171], [3.73, 5.174, 23.462], [7.23, 1.289, 24.934], [2.164, 6.346, 20.8], [7.23, 5.172, 23.461], [1.978, 6.588, 22.982], [1.979, 2.585, 24.559], [7.23, 10.423, 23.46], [3.729, 3.731, 24.987], [8.8, 8.963, 16.43], [0.664, 1.663, 14.493], [2.367, 0.822, 17.204], [0.227, 5.638, 21.162], [1.805, 7.549, 16.944], [3.843, 8.122, 13.76], [7.989, 0.56, 16.013], [3.641, 6.827, 15.369], [5.489, 0.148, 19.273], [7.212, 9.48, 17.853], [1.96, 8.874, 13.788], [9.257, 0.668, 19.075], [2.296, 4.26, 13.108], [7.219, 4.017, 19.113], [7.195, 5.369, 21.408], [1.842, 2.658, 18.46], [4.303, 8.004, 11.669], [6.65, 2.695, 11.942], [5.995, 5.92, 14.877], [7.63, 7.017, 13.008], [10.331, 5.158, 15.75], [9.567, 1.33, 13.244], [6.371, 1.914, 13.767], [10.421, 8.652, 17.752], [3.57, 9.156, 19.638], [6.844, 10.36, 14.199], [2.577, 1.278, 15.173], [4.332, 1.967, 14.381], [7.188, 2.388, 17.762], [2.258, 4.798, 19.523]]}, "structure_after_r2SCAN": {"cell_angstrom": [10.5, 10.5, 30.0], "elements": "Si O O O O Si Si O O O Si O Si O O Si Si O Si Si O O O O O O O Si O O Si O O O O O O O Si O Si Si O O Si O Si O O O O Si O O O O Si O O O Si O O Si O O Si O O Si Si Si O O O O Hf O O Hf Hf O O O O O Hf O O O O O Hf O O O Hf O O O O O O Hf O O Hf Hf Hf O O O O O Hf O O Hf Hf Hf O O Hf O O Hf O O O O Hf Hf O O Hf O Hf O Hf Hf O Hf Hf O In In In O In In O O O O O O In In O O O In O O In O O O In In O In O O", "tags": "111110100100100011010101010011010011110010011010100100100001111001011011112111211211121112121122212211112122121221111112222221212122112222122222111111111111111111111111111111", "positions_angstrom": [[0.258, 4.358, 10.588], [5.357, 9.641, 12.914], [10.278, 7.628, 12.69], [8.486, 9.616, 12.388], [7.238, 8.399, 15.037], [1.683, 9.349, 5.735], [9.257, 6.697, 9.467], [3.358, 4.165, 8.331], [4.925, 0.256, 5.492], [8.661, 7.821, 10.499], [9.61, 0.079, 5.919], [5.833, 0.377, 7.959], [4.061, 2.119, 11.145], [0.012, 7.313, 8.611], [5.95, 8.423, 5.163], [5.747, 9.278, 8.229], [8.846, 2.396, 9.714], [1.864, 8.042, 10.764], [7.364, 8.308, 6.007], [4.633, 5.418, 15.286], [2.105, 6.207, 7.578], [10.276, 3.137, 9.632], [8.967, 1.576, 5.741], [7.905, 3.388, 10.545], [4.511, 8.769, 7.284], [5.523, 9.206, 9.843], [7.072, 8.589, 7.59], [4.584, 9.181, 5.69], [9.004, 0.992, 10.585], [9.919, 3.508, 17.095], [1.116, 0.447, 8.04], [3.128, 2.199, 12.518], [8.209, 4.13, 6.431], [3.106, 8.949, 5.012], [3.094, 9.188, 17.351], [0.626, 3.859, 12.044], [4.88, 3.509, 11.251], [5.264, 0.944, 11.211], [8.014, 2.541, 6.663], [8.266, 6.064, 8.332], [8.801, 7.963, 12.111], [0.682, 6.831, 7.207], [0.907, 7.991, 6.128], [0.55, 10.171, 11.838], [4.815, 9.728, 11.272], [1.533, 2.036, 8.025], [9.585, 0.347, 11.961], [8.243, 2.182, 8.235], [2.889, 6.173, 12.416], [2.145, 10.183, 7.047], [6.48, 2.259, 6.256], [1.738, 9.652, 10.845], [10.131, 0.107, 7.477], [10.202, 5.732, 6.551], [4.151, 4.201, 14.287], [7.892, 6.78, 5.838], [8.597, 5.654, 6.782], [3.987, 2.076, 7.065], [8.492, 9.428, 5.6], [1.57, 5.041, 9.949], [0.632, 8.213, 13.977], [3.685, 6.418, 9.737], [9.666, 5.549, 10.519], [5.31, 1.259, 6.696], [0.48, 10.253, 5.041], [3.337, 1.963, 9.73], [3.064, 2.584, 8.263], [1.252, 10.283, 9.468], [3.209, 10.198, 11.227], [2.675, 5.5, 8.898], [3.136, 7.074, 11.108], [7.45, 6.843, 14.537], [0.298, 2.758, 20.362], [5.356, 0.315, 15.454], [2.149, 9.344, 22.978], [1.685, 8.232, 20.114], [9.285, 1.624, 17.079], [9.221, 8.456, 20.214], [9.147, 9.344, 22.976], [6.199, 0.745, 17.156], [5.579, 6.415, 20.459], [3.899, 9.017, 24.791], [7.369, 2.522, 20.382], [3.972, 5.441, 21.288], [0.334, 0.251, 21.133], [2.144, 1.371, 22.776], [7.25, 9.073, 19.618], [0.446, 0.943, 16.336], [1.109, 3.729, 14.676], [5.648, 4.092, 22.977], [7.477, 0.092, 21.109], [9.149, 4.096, 22.98], [8.979, 6.422, 20.579], [0.991, 5.745, 17.386], [3.898, 1.325, 24.731], [0.397, 6.577, 24.741], [3.9, 10.456, 23.26], [2.005, 0.235, 19.132], [7.398, 6.576, 24.736], [2.149, 4.095, 22.975], [10.166, 9.269, 14.708], [7.331, 7.038, 19.376], [3.989, 2.55, 20.221], [5.582, 1.392, 20.684], [0.401, 3.766, 24.79], [5.57, 8.463, 20.481], [5.648, 7.871, 24.367], [0.397, 10.458, 23.261], [3.897, 3.721, 18.34], [7.397, 3.766, 24.792], [9.171, 4.946, 19.175], [0.397, 9.019, 24.79], [9.146, 1.372, 22.78], [8.685, 6.268, 15.411], [0.59, 4.21, 18.699], [4.44, 4.809, 16.763], [3.83, 0.169, 21.12], [9.168, 1.569, 20.722], [0.315, 9.432, 19.4], [9.147, 7.872, 24.367], [9.149, 6.623, 22.782], [3.899, 6.575, 24.739], [5.647, 2.62, 24.366], [5.646, 1.371, 22.78], [0.398, 1.325, 24.733], [2.125, 1.639, 20.513], [7.396, 9.017, 24.791], [5.524, 4.684, 19.202], [5.646, 6.619, 22.783], [4.461, 1.94, 17.454], [9.148, 2.62, 24.366], [2.147, 7.873, 24.37], [0.953, 6.95, 14.988], [3.85, 7.059, 19.364], [0.398, 5.21, 23.267], [5.649, 9.342, 22.974], [3.899, 5.209, 23.265], [7.399, 1.324, 24.737], [2.329, 6.369, 20.606], [7.398, 5.207, 23.265], [2.147, 6.623, 22.786], [2.148, 2.62, 24.362], [7.399, 10.458, 23.263], [3.898, 3.766, 24.79], [8.925, 8.91, 16.289], [0.824, 1.64, 14.325], [2.504, 0.818, 17.055], [0.391, 5.662, 20.969], [1.971, 7.528, 16.766], [3.951, 8.16, 13.71], [8.108, 0.544, 15.851], [3.772, 6.831, 15.285], [5.642, 0.157, 19.094], [7.363, 9.481, 17.689], [2.068, 8.898, 13.698], [9.42, 0.674, 18.888], [2.387, 4.266, 13.016], [7.391, 4.024, 18.866], [7.367, 5.399, 21.218], [1.997, 2.666, 18.291], [4.356, 8.019, 11.632], [6.655, 2.731, 11.86], [6.128, 5.907, 14.768], [7.732, 7.032, 12.922], [10.444, 5.152, 15.595], [9.628, 1.375, 13.196], [6.468, 1.947, 13.693], [10.577, 8.628, 17.589], [3.738, 9.168, 19.435], [6.978, 10.375, 14.066], [2.71, 1.235, 15.042], [4.444, 1.98, 14.301], [7.326, 2.393, 17.555], [2.407, 4.811, 19.347]]}, "run_times": ["melt and quench of 2 cells with the learned potential PET-MAD, 64 runs (174 atoms): 3,226 to 5,689 s each on 4 vCPUs (AMD EPYC, Intel Xeon).", "r²SCAN relaxation, 127 runs (174 atoms): 132 to 1,174 s each on 16 vCPUs (AMD EPYC, Intel Xeon).", "HSE06 single point, 4 runs (174 atoms): 539 to 1,012 s each on 16 vCPUs (AMD EPYC, Intel Xeon)."]}